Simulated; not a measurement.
{"formula": "Ba2IrAuC", "space_group": "P4/mmm", "property": "electric field gradients and quadrupole couplings", "method": {"name": "r²SCAN", "program": "dft", "known_error": "In our tests on 74 crystals, 83 quadrupole couplings of various elements lay typically 10% from the measured ones, and within 25% four times in five, though small ones can be far off."}, "notes": ["Spin–orbit coupling is left out, which can move the gradients at and beside Ir and Au. In our tests it moved some heavy elements' by next to nothing, and Bi's in Bi₂Se₃ by over half."], "caution": "Some of these results are doubtful; see the notes after them.", "structure": {"cell": {"a": 5.837, "c": 3.856}, "sites": [["Ba", "2e", 0, 0.5, 0.5], ["Ir", "1a", 0, 0, 0], ["Au", "1c", 0.5, 0.5, 0], ["C", "1b", 0, 0, 0.5]], "relaxed_in": "r²SCAN", "starting_structure": "a calculated one from the Alexandria database"}, "values": {"sites": null}, "ground_state": {"method": "r²SCAN", "program": "dft", "energy_above_hull_meV_per_atom": 42, "magnetic_order": "none"}, "notes_on_the_results": {"notes": ["The gradients are for atoms at rest. Vzz is the tensor's principal value of largest size, in 10²¹ V/m², and η its asymmetry. C_Q is the size of eQVzz/h, for ¹⁹⁷Au, which has spin 3/2 and Q = +547 mb (Stone, IAEA, INDC(NDS)-0833, 2021). None is given as a value, since a gradient at Au didn't settle.", "The gradient at Au didn't settle, since its Vzz of about −2.34 changes by 0.70 on a coarser mesh of k-points.", "Vzz at other sites: Ba −25.3, Ir −103, C −5.80.", "At another element's site that isn't called unsure, a coarser mesh of k-points may change the gradient by up to a quarter, or by 0.04 × 10²¹ V/m² where it is small."]}, "run_times": {"this_property": ["r²SCAN single point with electric field gradients, 2 runs (5 atoms, 800 eV cutoff): 77 s (1,408 k-points) and 2.2 min (2,940 k-points) on 4 vCPUs (Intel Xeon)."]}}